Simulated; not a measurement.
{"formula": "BaZn2GaP", "space_group": "I4mm", "property": "electric field gradients and quadrupole couplings", "method": {"name": "r²SCAN", "program": "dft", "known_error": "In our tests on 74 crystals, 83 quadrupole couplings of various elements lay typically 10% from the measured ones, and within 25% four times in five, though small ones can be far off."}, "notes": ["The gradients are for atoms at rest. Vzz is the tensor's principal value of largest size. A coupling is the size of eQVzz/h, for the isotope's tabulated quadrupole moment Q (Stone, IAEA, INDC(NDS)-0833, 2021)."], "caution": "Some of these results are doubtful; see the notes after them.", "structure": {"cell": {"a": 4.531, "c": 10.175}, "sites": [["Ba", "2a", 0, 0, 0], ["Zn", "4b", 0, 0.5, 0.2494], ["Ga", "2a", 0, 0, 0.3627], ["P", "2a", 0, 0, 0.6043]], "relaxed_in": "r²SCAN", "starting_structure": "a calculated one from the Open Quantum Materials Database"}, "values": {"sites": {"Ba": {"Vzz_1e21_V_per_m2": 4.73, "asymmetry": 0.0, "isotope": "137Ba", "quadrupole_coupling_size_MHz": 27.0, "highest_NQR_line_MHz": 13.5}, "Zn": {"Vzz_1e21_V_per_m2": -3.96, "asymmetry": 0.8, "isotope": "67Zn", "quadrupole_coupling_size_MHz": 11.7, "highest_NQR_line_MHz": 3.19}, "Ga": {"Vzz_1e21_V_per_m2": 5.5, "asymmetry": 0.0, "Vzz_axis": "along c (towards a neighbouring P)", "isotope": "69Ga", "quadrupole_coupling_size_MHz": 22.7, "highest_NQR_line_MHz": 11.4}, "P": {"Vzz_1e21_V_per_m2": 3.37, "asymmetry": 0.0}}}, "ground_state": {"method": "r²SCAN", "program": "dft", "energy_above_hull_meV_per_atom": 109, "magnetic_order": "none"}, "notes_on_the_results": {"notes": ["By Löwdin's projections, Ga's p orbital along the axis of Vzz holds 0.76 electrons, and the two across it 1.07 each on average. These counts move charge from anions to cations, so they compare only between sites with like neighbours, and to about 0.03 electron. In our tests such counts followed large changes of a gradient, but not always those of about 10%.", "At Ba, Zn and P, a coarser mesh of k-points may change the gradient by up to a quarter, or by 0.04 × 10²¹ V/m² where it is small.", "Where the asymmetry is near 1, Vzz's sign and axis say little."]}, "run_times": {"this_property": ["r²SCAN single point with electric field gradients, 2 runs (5 atoms): 19 s (2,025 k-points) and 30 s (3,888 k-points) on 4 vCPUs (AMD EPYC).", "r²SCAN single point (5 atoms, 864 k-points): 43 s on 4 vCPUs (Intel Xeon).", "Together these used 6.1 vCPU-minutes."]}}